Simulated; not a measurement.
{"formula": "Mg2Ti7O15", "space_group": "P2_1/m", "property": "magnetic ground state among collinear orders", "method": {"name": "r²SCAN+U (U = 1.4 eV on Ti)", "program": "dft", "known_error": "On oxides and halides with a U in our tests, it told rightly whether a magnet has a net moment or is an antiferromagnet in 158 of 184, missed measured ordered moments by 0.3 μB on average, and gave an order to 10 of 11 that really have none. Its competing phases and elements may have used one too. Put on one zero, their energies agreed within 0.13 meV per atom in nine of ten, but about one magnetic run in fifty ended in another state."}, "notes": ["The moments are spins alone, and a site's is that within a sphere whose radius is about 0.4 of its atom's shortest bond.", "A label such as Ti1 counts that element's sites, in the structure's order.", "The polarisation is averaged over about 0.1 eV.", "A U can give moments to a compound with one d electron that really has none, as it does the metal SrVO₃, and VO₂, whose ions really pair."], "caution": "Some of these results are doubtful; see the notes after them.", "structure": {"cell": {"a": 5.231, "b": 10.017, "c": 10.608, "beta": 96.33}, "sites": [["Mg", "2e", 0.0085, 0.25, 0.3975], ["Mg", "2e", 0.6756, 0.25, 0.0656], ["Ti", "2e", 0.3426, 0.25, 0.7319], ["Ti", "4f", 0.1086, 0.5626, 0.3802], ["Ti", "4f", 0.2248, 0.0635, 0.9572], ["Ti", "4f", 0.4419, 0.5681, 0.7116], ["O", "2e", 0.0396, 0.25, 0.5949], ["O", "2e", 0.3662, 0.25, 0.9246], ["O", "2e", 0.7015, 0.25, 0.2592], ["O", "4f", 0.0755, 0.6129, 0.9836], ["O", "4f", 0.1506, 0.0672, 0.7716], ["O", "4f", 0.1881, 0.5642, 0.5625], ["O", "4f", 0.2557, 0.112, 0.3482], ["O", "4f", 0.4104, 0.6163, 0.318], ["O", "4f", 0.478, 0.0643, 0.1027]], "relaxed_in": "r²SCAN+U (U = 1.4 eV on Ti)", "starting_structure": "a calculated one from the Materials Project"}, "values": {"magnetic_order": "ferromagnetic", "kind_of_order_is_decided_in_this_method": true, "net_moment_μB_per_formula_unit": 2.0, "magnetisation_T": 0.084, "site_moments_μB": {"Ti1": 0.63, "Ti2": 0.19, "Ti3": 0.06, "Ti4": 0.18, "O8": -0.03}, "spin_polarisation_at_fermi_level_percent": 100, "whole_band_gap_of_the_insulating_spin_eV": 3.93, "list_of_orders": [{"order": "parallel spins", "energy_meV_per_magnetic_atom": 0}, {"order": "spins opposed in none of the Ti1–Ti1 pairs at 5.23 Å and all at 7.33 Å", "energy_meV_per_magnetic_atom": 17.7}, {"order": "parallel spins with another filling of the orbitals", "energy_meV_per_magnetic_atom": 18.5}, {"order": "parallel spins on Ti1", "energy_meV_per_magnetic_atom": 21}, {"order": "spins opposed in all of the Ti1–Ti1 pairs at 5.23 Å and all at 7.33 Å", "energy_meV_per_magnetic_atom": 66}]}, "ground_state": {"method": "r²SCAN+U", "program": "dft", "energy_above_hull_meV_per_atom": 0}, "notes_on_the_results": {"notes": ["By their coarse meshes of k-points, the list's energies can be several meV off.", "The pairs that O bridges at over 140° are Ti–O–Ti at 3.73 Å (154°) and 3.75 Å (150°).", "This is the lowest state found from 17 collinear starts. The list's distances and energies, per magnetic atom, are from rougher runs with fewer k-points, on the structure relaxed from parallel spins. The list leaves out further states, from +66 up. The atoms that count as magnetic here are 1/7 of the Ti.", "The electrons with a U may settle in several states, and this is the lowest that a search found in this cell.", "It is a half-metal, with its gap in the minority spin.", "The crystal comes out as a metal with its U, which suits insulators: a U favours moments, and an order of charges or orbitals that would open a gap can be missed."]}}